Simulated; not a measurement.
{"formula": "MnFeSbO6", "space_group": "P4_2nm", "property": "lattice thermal conductivity", "of": {"temperature_K": 300}, "method": {"name": "the phonons' Boltzmann equation with three-phonon, four-phonon and isotope scattering but none by spins, and wave-like tunnelling between branches, on forces from r²SCAN+U", "program": "The DFT code, phono3py 4.13 and FourPhonon 1.3, with our own scripts for the force constants", "known_error": "In our test of r²SCAN near 300 K on 44 crystals that are bonded in three dimensions, it lay typically 13% above single crystals' measured values and 50% above polycrystals', and one in ten was off by a factor of 2. None of those was a metal or a magnet, or held hydrogen."}, "notes": ["The conductivity is a mean over directions, for the perfect lattice as it is at 0 K, whether or not that survives to this temperature.", "The force constants were fitted to the forces in 40 randomly displaced supercells, with Born charges found by perturbation theory with PBEsol+U, on the crystal as relaxed in that, with a U of 3.5 eV on Fe and 3.9 eV on Mn.", "The strongest bonds set the cubic forces' share, which says little of a loosely held atom.", "The carriers' medians are weighted by the heat that each mode carries, and that of the free path needn't be the product of the other two. These medians follow whichever modes still carry the heat, so more scattering can raise them.", "Branches are counted from the lowest at each wavevector.", "The phonons' mesh has 405 wavevectors, and a listed mode's share of the heat is that of all its equivalent wavevectors together. The modes nearest Γ also stand for the longer waves that the mesh misses, so their shares, and those of the lowest frequencies, depend on the mesh.", "Tunnelling between branches is in the conductivity, and is left out of the shares of the heat and of the medians.", "The crystal is taken as perfectly ordered, and any mixing of its elements on one kind of site, as in a solid solution, would usually lower the conductivity, and greatly if their masses differ widely.", "The heat capacity and the diffusivity too are the vibrations' alone.", "Wavevectors q are in the reciprocal axes of the conventional cell.", "The values leave out spin–orbit coupling.", "The remaining notes are on the crystal's structure and ground state.", "In our tests on oxides, the gap in r²SCAN with a U missed measured ones by 0.5 eV on average, and was about as often too wide as too narrow.", "r²SCAN+U can choose the wrong magnetic order, or give one to a crystal that really has none."], "values": {"conductivity_W_per_m_K": 25, "conductivity_by_axis_W_per_m_K": {"a": 23, "b": 23, "c": 28}, "isotopically_pure_conductivity_W_per_m_K": 25, "conductivity_in_100_nm_grains_W_per_m_K": 13, "conductivity_by_axis_within_one_100_nm_grain_W_per_m_K": {"a": 12, "b": 12, "c": 13}, "frequency_below_which_heat_is_carried_in_100_nm_grains_cm-1": {"50%": 126, "90%": 279}, "percent_of_heat_by_the_lowest_three_branches_in_100_nm_grains": 57, "lattice_thermal_diffusivity_mm2_per_s": 8.6, "isochoric_heat_capacity_MJ_per_m3_K": 2.86, "heat_carriers": {"median_free_path_nm": 88, "median_speed_km_per_s": 4.1, "median_lifetime_ps": 19, "percent_of_heat_capacity_that_carries_half_the_heat": 1.0}, "frequency_below_which_heat_is_carried_cm-1": {"50%": 91, "90%": 214}, "percent_of_heat_by_frequency_cm-1": {"0 to 50": 18, "50 to 100": 38, "100 to 150": 26, "150 to 200": 8, "200 to 250": 3, "250 to 300": 3, "over 300": 4}, "percent_of_heat_by_branch": {"1": 33, "2": 19, "3": 21, "4": 4, "5": 7, "6": 2, "7 to 54": 14}, "modes_that_carry_the_most_heat": [{"branch": 3, "at": "q = (1/9, 0, 1/5)", "equivalent_wavevectors": 8, "frequency_cm-1": 88, "speed_km_per_s": 8.0, "lifetime_ps": 28, "percent_of_heat": 5.0}, {"branch": 3, "at": "q = (0, 0, 1/5)", "equivalent_wavevectors": 2, "frequency_cm-1": 65, "speed_km_per_s": 8.7, "lifetime_ps": 79, "percent_of_heat": 4.5}, {"branch": 1, "at": "q = (1/9, 0, 0)", "equivalent_wavevectors": 4, "frequency_cm-1": 37, "speed_km_per_s": 4.5, "lifetime_ps": 130, "percent_of_heat": 4.4}, {"branch": 3, "at": "q = (1/9, 0, 0)", "equivalent_wavevectors": 4, "frequency_cm-1": 56, "speed_km_per_s": 6.8, "lifetime_ps": 42, "percent_of_heat": 3.3}, {"branch": 1, "at": "q = (1/9, 0, 1/5)", "equivalent_wavevectors": 8, "frequency_cm-1": 46, "speed_km_per_s": 4.1, "lifetime_ps": 70, "percent_of_heat": 3.3}, {"branch": 1, "at": "q = (1/9, 1/9, 1/5)", "equivalent_wavevectors": 8, "frequency_cm-1": 47, "speed_km_per_s": 3.8, "lifetime_ps": 64, "percent_of_heat": 2.4}, {"branch": 1, "at": "q = (2/9, 1/9, 1/5)", "equivalent_wavevectors": 16, "frequency_cm-1": 72, "speed_km_per_s": 4.4, "lifetime_ps": 28, "percent_of_heat": 2.2}, {"branch": 2, "at": "q = (0, 0, 1/5)", "equivalent_wavevectors": 2, "frequency_cm-1": 34, "speed_km_per_s": 4.5, "lifetime_ps": 140, "percent_of_heat": 2.1}], "heat_capacity_weighted_anharmonic_linewidth_percent_of_frequency": 0.86, "cubic_forces_at_classical_thermal_displacements_percent_of_harmonic": 13, "four_phonon_percent_of_heat_carrying_phonons_scattering": 3, "tunnelling_percent_of_conductivity": 2}, "structure": {"cell": {"a": 4.563, "c": 9.05}, "sites": [["Mn", "2a", 0, 0, 0], ["Fe", "2a", 0, 0, 0.3322], ["Sb", "2a", 0, 0, 0.6654], ["O", "4c", 0.192, 0.192, 0.1604], ["O", "4c", 0.1896, 0.1896, 0.8381], ["O", "4c", 0.2028, 0.2028, 0.501]], "relaxed_in": "r²SCAN+U (U = 1.7 eV on Mn and 2.5 eV on Fe)", "starting_structure": "a guess, made by putting other elements into another crystal's structure, and relaxing or resizing it with learned potentials"}, "ground_state": {"method": "r²SCAN+U", "program": "dft", "energy_above_hull_meV_per_atom": 8, "magnetic_order": "antiferromagnetic"}, "notes_on_the_results": {"notes": ["The forces are those of the antiferromagnetic state that was calculated, at 0 K. Its spins then have less symmetry than the crystal, so the fit averages the force constants over their domains, and misses the harmonic forces by 1.9%. Heat that the spins carry is left out, and so is their scattering of phonons. That scattering would lower the lattice's part, above all where the spins are disordered. In our test at 300 K, MnF₂, MnO and MnTe, and NiO and Fe₂O₃ with a U, came out at 0.7 to 1.4 times their measured conductivities, but Cr₂O₃ at 3.4 times.", "The conductivity would be 3% higher without four-phonon scattering, and 1% higher in the relaxation-time approximation.", "Our own correction for the longest sound waves, which phono3py's mesh samples poorly, gives 14% of the conductivity.", "The grains' walls are taken to scatter every phonon. The conductivity in grains includes 0.38 W/(m K) of tunnelling, which was calculated again with the walls' scattering added to the modes' widths. The values by axis within one grain include tunnelling.", "By the fitted force constants, the lowest optical mode at Γ is 124 cm⁻¹, moving the atoms mostly perpendicular to c, with 65% of its kinetic energy on Sb and 23% on Fe; and the lowest mode of the waves that double the cell, at Z, is 79 cm⁻¹, moving the atoms mostly perpendicular to c, with 42% of its kinetic energy on Sb, 22% on O, 22% on Fe and 15% on Mn. A mode can be low because its atoms are heavy, so these shares needn't show which atom is held most loosely.", "A separate calculation of its harmonic spectrum, by frozen waves, found no imaginary mode at its own wavevectors."]}, "run_times": {"this_property": ["Drawing of randomly displaced supercells: 3 s on 4 vCPUs (AMD EPYC).", "r²SCAN+U single point, 44 runs (spin-polarised): from 44 s (144 atoms, 4 k-points) to 8.1 min (180 atoms, 2×2×2 k-mesh) on 16 vCPUs, summing to 76 min.", "PBEsol+U single point (36 atoms, 24 k-points, spin-polarised): 33 s on 4 vCPUs (AMD EPYC).", "PBEsol+U single point (36 atoms, 96 k-points, spin-polarised): 37 s on 16 vCPUs (AMD EPYC).", "PBEsol+U relaxation (36 atoms, 24 k-points, spin-polarised, 6 steps): 33 s on 16 vCPUs (AMD EPYC).", "PBEsol+U single point with band energies, 2 runs (36 atoms, 96 k-points, spin-polarised): 50 s (bands at 15 k-points) and 57 s (bands at 67 k-points) on 16 vCPUs (AMD EPYC).", "PBEsol+U DFPT permittivity and Born charges with their ground state (36 atoms, 72 k-points, further k-points of its own for the field's response, spin-polarised): 2.3 min on 16 vCPUs (AMD EPYC).", "phono3py and FourPhonon, phonon Boltzmann transport with three-phonon scattering and randomly sampled four-phonon processes, after a fit of force constants to given forces (18 atoms, 405 three-phonon q-points): 4.2 min on 16 vCPUs (AMD EPYC).", "Together these used 23 vCPU-hours."]}}